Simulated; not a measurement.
{"formula": "BaU2O7", "space_group": "I4_1/amd", "property": "relaxed structure and formation energy", "method": {"name": "r²SCAN", "program": "dft", "known_error": "On compounds of Pa to Cm in our tests, with or without rVV10, it missed over 50 measured formation enthalpies by 0.07 to 0.08 eV per atom and 147 volumes by 2.2% on average."}, "notes": ["The values with spin–orbit coupling rest on a further run, with no atom moved. All the others leave it out. With Pa to Cm we haven't tested the coupling's effect on the formation energy against measurement, and it can differ much between functionals and between programs.", "The hull is built from a list of measured and predicted phases of these elements, in the same method. Most of those were relaxed by a learned potential and then loosely by DFT, which in a few left the potential's cell as it was.", "In our tests the cohesive energies of Th to Cm missed by up to 1 eV per atom.", "A label such as O1 counts that element's sites, in the structure's order.", "The formation energy is relative to bcc Ba, α-U and O₂ molecules.", "Our list of phases has no other structure of this formula, so none was compared.", "Uranium has no stable isotope, so this crystal is radioactive.", "Where empty 5f levels set the gap, that in r²SCAN can be far narrower than a hybrid functional's, and we haven't tested it against measurement.", "With spin–orbit coupling a gap in r²SCAN is usually too narrow, so it needn't be nearer the real one than the gap without."], "caution": "Some of these results are doubtful; see the notes after them.", "structure": {"origin_choice": 2, "cell": {"a": 7.16, "c": 11.995}, "sites": [["Ba", "4a", 0, 0.75, 0.125], ["U", "8d", 0, 0, 0.5], ["O", "4b", 0, 0.25, 0.375], ["O", "8e", 0, 0.25, 0.1539], ["O", "16f", 0.2383, 0, 0]], "relaxed_in": "r²SCAN", "before_relaxation": {"source": "a calculated one from the Materials Project", "space_group": "I4_1/amd", "origin_choice": 2, "cell": {"a": 7.161, "c": 11.982}, "sites": [["Ba", "4a", 0, 0.75, 0.125], ["U", "8d", 0, 0, 0.5], ["O", "4b", 0, 0.25, 0.375], ["O", "8e", 0, 0.25, 0.1545], ["O", "16f", 0.2373, 0, 0]]}}, "values": {"formation_energy_eV_per_atom": -3.376, "energy_above_hull_meV_per_atom": 0, "cohesive_energy_eV_per_atom": 6.66, "band_gap_eV": 2.37, "gap_is_direct": false, "least_direct_gap_eV": 2.38, "density_g_per_cm3": 7.84, "volume_Å3_per_atom": 15.37, "magnetic_order": "none", "formation_energy_with_spin_orbit_eV_per_atom": -3.411, "band_gap_with_spin_orbit_eV": 1.97, "least_direct_gap_with_spin_orbit_eV": 1.97, "dimensions_of_bonding": 3, "is_polar": false, "nearest_neighbours_Å": {"U–O": 1.87, "Ba–O": 2.89}, "neighbours": {"Ba": "10 O (8 at 2.89 and 2 at 3.34 Å) [4 more O at 3.60 Å]", "U": "6 O (2 at 1.87, 2 at 2.13 and 2 at 2.33 Å, the nearest two 180° apart) [UO₆ octahedron, uneven bonds, angles 73 to 107°]", "O1": "4 U at 2.33 Å", "O2": "2 U at 2.13 Å (114° apart) and 1 Ba at 3.34 Å", "O3": "1 U at 1.87 Å and 2 Ba at 2.89 Å"}, "shortest_distances_of_other_pairs_Å": {"U–U": 3.58}, "lowest_mixture_of_other_formulas": [{"formula": "BaUO4", "space_group": "Pbcm", "share_of_atoms": 0.6, "formation_energy_eV_per_atom": -3.444, "structure_is_from": "the Materials Project"}, {"formula": "UO3", "space_group": "I4/mmm", "share_of_atoms": 0.4, "formation_energy_eV_per_atom": -3.24, "structure_is_from": "our own calculations"}], "energy_above_that_mixture_meV_per_atom": -13}, "measured": ["Measured: formation enthalpy -3237.2 kJ/mol, or -3.3551 eV/atom (298.15 K, solution calorimetry).", "Measured: formation enthalpy -3237.2 kJ/mol (298.15 K, solution calorimetry)."], "notes_on_the_results": {"notes": ["A learned potential took the relaxation's first steps, and DFT finished it. Its relaxation looked for no distortion of lower symmetry, except any that an order of spins or orbitals brings. A separate calculation of its harmonic phonons, in the same method, gave an imaginary mode. That may mean that the crystal would distort at 0 K. These values are for the structure as given.", "Through its 10 O, Ba shares edges with 4 Ba, and corners with 12 U. Through its 6 O, U shares edges with 2 U, and corners with 6 Ba and 4 U (U–O–U 114°).", "The relaxed crystal is itself among the listed phases, one from the Materials Project, and the Materials Project or the COD lists a sample in its space group.", "No moments survive from a start with parallel spins.", "The band gap is indirect, from the zone-boundary point k = (0, 0, 1) to Γ. The least direct gap lies at the zone-boundary point k = (0, 0, 1). Here k is in the reciprocal axes of the conventional cell."]}, "run_times": {"relaxation_and_ground_state": ["r²SCAN single point, 3 runs (20 atoms): from 26 s (3×3×3 k-mesh) to 58 s (128 k-points) on 4 vCPUs, summing to 2.0 min.", "r²SCAN relaxation (20 atoms, 32 k-points, 7 steps): 1.8 min on 4 vCPUs (Intel Xeon).", "r²SCAN single point with band energies (20 atoms, 32 k-points, bands at 42 k-points): 12 s on 16 vCPUs (AMD EPYC).", "r²SCAN single point with band energies (20 atoms, 32 k-points, bands at 13 k-points): 24 s on 4 vCPUs (AMD EPYC).", "r²SCAN+SOC single point with band energies, 2 runs (20 atoms, 3×3×3 k-mesh): 42 s (bands at 8 k-points) and 2.9 min (with a search for the band edges over many further k-points) on 16 vCPUs (AMD EPYC).", "Together these used 78 vCPU-minutes."]}}